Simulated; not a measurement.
{"conductor": "Ru (hcp)", "grain_boundary": "asymmetric 70° boundary (10 -6 -4 1)/(8 -6 -2 -9)", "guest": "S", "series": ["One S atom in each repeat of the asymmetric 70° boundary (10 -6 -4 1)/(8 -6 -2 -9) of Ru (hcp)"], "method_of_the_energies": "Plane-wave PAW DFT in our DFT code, at 0 K, without vibrations or spin–orbit coupling. The periodic cell has 238 atoms, and two boundaries about 16 Å apart, which an inversion makes alike. r²SCAN relaxed its atoms (to 0.015 eV/Å, on a coarser mesh, and without the program's test for saddles) and its third vector. The energies are single points on a mesh of 20 k-points in the whole zone, in a single layer along the normal, with a Gaussian smearing of 0.15 eV extrapolated to none, and with the search for lower electronic states on. Those in PBEsol and RPBE are on r²SCAN's structures, scaled evenly to each method's own bulk volume. The plane waves fade out smoothly around 540 eV in r²SCAN, 510 eV in PBEsol and 510 eV in RPBE. The segregation energy is the cost of moving the guest to the boundary from the perfect crystal, so a negative one favours the boundary. In the perfect crystal the guest has the lowest of 3 forms that r²SCAN relaxed, in holes that a learned potential proposed or in an atom's place. That cell is fixed, and has 144 sites and 66 k-points. Any of the host's atoms that are gained or lost count at the bulk's energy. The clean boundary has the same cutoffs and k-points.", "method_of_the_resistance": "Landauer transmission at zero bias between two semi-infinite perfect crystals, from plane-wave PAW DFT in our DFT code, in r²SCAN, PBEsol and LAK (the meta-GGA of Lebeda, Aschebrock and Kümmel), all on one structure. The junction's potential comes from a slab of 344 atoms, with about 15 Å or more of each crystal, k-points that span 38 Å or more, a Gaussian smearing of 0.1 eV and no search for lower electronic states. Each crystal's potential comes from a bulk run of its own. The plane waves fade out smoothly around 540 eV in r²SCAN, 510 eV in PBEsol and 570 eV in LAK. The conductance per area, G, is averaged over the electrons' energies at 300 K, with the atoms at rest, and is summed over 52 inequivalent k-points in r²SCAN, on a fixed mesh of 10×10. With G₁ and G₂ the perfect crystals' ballistic conductances, the specific resistance is 1/G − (1/G₁ + 1/G₂)/2, a formula that takes the arriving electrons' directions to be randomised. 1 fΩ m² is 10⁻¹⁵ Ω m². The junction is one boundary of the periodic cell, cut midway to the next on each side, and not relaxed again. The program's second, refined self-consistent run was left out.", "structure_found_by": "The clean boundary is the lowest that r²SCAN relaxed after a search on learned potentials. The learned potential PET-MAD relaxed one S atom in each of 152 of the boundary's holes, which gave 76 unlike sites that lie within 4 Å of its plane and beside a disturbed atom. This series takes that potential's three lowest, and others spread evenly over its ranks. This one was number 25 from the lowest, and r²SCAN relaxed it, with no annealing. The guests repeat with the cell.", "tests": "For three lone O and C atoms at such boundaries in Ru and Cu, finer meshes at the boundary changed the segregation energy by at most 0.025 eV (2.5%). A finer sum over k-points, with 15 Å of each crystal in place of 11, changed the added resistance by at most 3% of itself. Thicker grains weren't tested with a guest. Without one, grains about 1.7 times as thick changed the resistance by 7% in MoSi2, by 4% in Cu and by under 2% in seven other conductors. On 15 ordered grain boundaries in 11 conductors, 25 Å of each crystal in the slab changed the resistance by at most 0.5%. As a second code, SIESTA with TBtrans repeated 21 of our smaller general boundaries and faults in PBEsol, on the same structures and by the same formula. Of those, 9 had guests, and all were drawn at random. Our DFT code's whole resistance differed from SIESTA's by a median 0.9%, and by at most 19%.", "lab_check": "We found no usable measurement of what a known amount of an impurity adds to a boundary's resistance. On elemental metals' clean boundaries this method missed its lab check, as in earlier studies, since real polycrystals resisted up to several times as much. These energies haven't been compared with measurements.", "geometry": {"chosen": "At random, from the boundaries with unlike planes on the two sides that fit a small periodic cell, are turned by over 15° and lie over 10° from a symmetric one. It stands for a general boundary, but isn't a draw from a real film's.", "lower grain": {"plane": "(10 -6 -4 1)", "along_x": "[0 -1 1 -2]"}, "upper grain": {"plane": "(8 -6 -2 -9)", "along_x": "[-2 -5 7 0]"}, "disorientation_deg": 70, "that_smallest_equivalent_rotation's_axis_from_the_boundary's_normal_deg": 36, "largest_strain_of_either_grain_in_the_plane_percent": 0.14, "r²SCAN_lattice_constants_A": [2.704, 2.704, 4.262]}, "guests_per_nm2": 0.99, "segregation_energy_eV": {"r²SCAN": -1.95, "PBEsol": -1.77, "RPBE": -1.77}, "resistance": {"r²SCAN": {"specific_resistance_fOhm_m2": 0.855, "conductance_per_fOhm_m2": 0.6718, "perfect_crystal's_ballistic_conductance_per_fOhm_m2": {"lower grain": 1.48, "upper grain": 1.69}, "percent_of_channels_reflected": {"lower grain": 54.7, "upper grain": 60.1}, "percent_that_must_reflect_for_want_of_a_channel_at_the_same_wavevector_of_this_cell": {"lower grain": 0.0, "upper grain": 12.0}, "change_in_the_resistance_on_every_other_k_point_percent": 0.6}, "PBEsol": {"specific_resistance_fOhm_m2": 0.859, "conductance_per_fOhm_m2": 0.6687, "perfect_crystal's_ballistic_conductance_per_fOhm_m2": {"lower grain": 1.48, "upper grain": 1.68}, "percent_of_channels_reflected": {"lower grain": 54.7, "upper grain": 60.2}, "percent_that_must_reflect_for_want_of_a_channel_at_the_same_wavevector_of_this_cell": {"lower grain": 0.0, "upper grain": 13.0}, "change_in_the_resistance_on_every_other_k_point_percent": 0.3}, "LAK": {"specific_resistance_fOhm_m2": 0.861, "conductance_per_fOhm_m2": 0.6694, "perfect_crystal's_ballistic_conductance_per_fOhm_m2": {"lower grain": 1.48, "upper grain": 1.69}, "percent_of_channels_reflected": {"lower grain": 54.9, "upper grain": 60.3}, "percent_that_must_reflect_for_want_of_a_channel_at_the_same_wavevector_of_this_cell": {"lower grain": 0.0, "upper grain": 12.0}, "change_in_the_resistance_on_every_other_k_point_percent": 0.6}}, "its_range_across_methods_as_percent_of_their_mean": 0.7, "resistivity_that_one_such_boundary_across_a_line_every_10_nm_would_add_uOhm_cm": {"r²SCAN": 8.55, "PBEsol": 8.59, "LAK": 8.61}, "the_clean_boundary": {"r²SCAN_energy_J_m2": 2.21, "specific_resistance_fOhm_m2": {"r²SCAN": 0.76, "PBEsol": 0.763, "LAK": 0.765}}, "added_resistance": {"fOhm_m2": {"r²SCAN": 0.095, "PBEsol": 0.096, "LAK": 0.096}, "as_percent_of_the_clean": {"r²SCAN": 12.5, "PBEsol": 12.6, "LAK": 12.5}, "agreement": "Every method has the resistance rise.", "fOhm_m2_on_every_other_k_point": {"r²SCAN": 0.098, "PBEsol": 0.098, "LAK": 0.098}}, "the_boundary": {"about": "In r²SCAN, against the perfect crystal with as many atoms. An atom is disturbed if its dozen or so nearest neighbours lie, as a root mean square, over 0.26 Å from their places on either side. Those counts, the distances and the holes are of the host's atoms alone. A guest's neighbours reach to 1.25 times its shortest bond to another element, allowing for the atoms' sizes.", "guests": [{"height_over_the_boundary's_plane_A": -0.4, "neighbours_A": [["Ru", 2.16], ["Ru", 2.17], ["Ru", 2.22], ["Ru", 2.23], ["Ru", 2.53]], "Voronoi_volume_A3": 13.4, "Bader_charge_e": -0.54}], "the_guest_in_the_bulk": {"sort": "in an atom's place", "neighbours_A": [["Ru", 2.35], ["Ru", 2.35], ["Ru", 2.52], ["Ru", 2.52], ["Ru", 2.55], ["Ru", 2.56], ["Ru", 2.81], ["Ru", 2.81]], "Voronoi_volume_A3": 13.7, "Bader_charge_e": -0.57}, "farthest_that_a_host_atom_moved_A": 1.23, "with_the_guests": {"repeat's_area_A2": 100.7, "excess_volume_A3_per_A2": 0.44, "disturbed_atoms_per_nm2": 38.7, "thickness_of_their_layer_A": 7.1, "change_in_pairs_within_3.24_A_per_nm2": {"Ru–Ru": -21.8}, "shortest_distances_A": {"Ru–Ru": {"here": 2.41, "in_the_bulk": 2.64}}, "roomiest_hole's_distance_to_its_atoms_A": {"here": 2.27, "in_the_bulk": 1.89}}, "clean": {"repeat's_area_A2": 100.7, "excess_volume_A3_per_A2": 0.29, "disturbed_atoms_per_nm2": 38.7, "thickness_of_their_layer_A": 6.9, "change_in_pairs_within_3.24_A_per_nm2": {"Ru–Ru": -16.9}, "shortest_distances_A": {"Ru–Ru": {"here": 2.39, "in_the_bulk": 2.64}}, "roomiest_hole's_distance_to_its_atoms_A": {"here": 2.11, "in_the_bulk": 1.89}}}, "structure": {"repeat_in_the_plane_A": [[9.7382, 0.0, 0.0], [4.1066, 10.3436, 0.0]], "lower_crystal": {"fills_the_heights_below_A": -0.134, "vectors_A": [[-9.7382, 0.0, 0.0], [-4.1066, -10.3436, 0.0], [-3.7427, -2.0334, 0.2681]], "atoms_A": [["Ru", 5.054, 1.687, -1.586], ["Ru", 3.558, 0.169, -0.022]]}, "atoms_between_A": [["Ru", 3.569, 0.164, -0.02], ["Ru", 10.276, 10.18, 0.02], ["Ru", 3.918, 8.493, 0.273], ["Ru", 6.552, 8.138, 0.328], ["Ru", 9.916, 6.443, 0.547], ["Ru", 2.795, 6.116, 0.572], ["Ru", 6.165, 4.416, 0.777], ["Ru", 8.799, 4.066, 0.8], ["Ru", 2.449, 2.379, 1.041], ["Ru", 5.047, 2.043, 1.08], ["Ru", 8.418, 0.345, 1.294], ["Ru", 1.329, 0.018, 1.367], ["Ru", 8.792, 8.66, 1.617], ["Ru", 11.407, 8.315, 1.624], ["Ru", 5.034, 6.624, 1.884], ["Ru", 7.654, 6.275, 1.914], ["Ru", 11.064, 4.58, 2.102], ["Ru", 3.934, 4.253, 2.16], ["Ru", 7.285, 2.562, 2.377], ["Ru", 9.943, 2.2, 2.389], ["Ru", 6.156, 0.203, 2.694], ["Ru", 3.55, 0.493, 2.711], ["Ru", 3.952, 8.848, 2.877], ["Ru", 6.526, 8.482, 2.999], ["Ru", 9.928, 6.776, 3.197], ["Ru", 2.795, 6.497, 3.275], ["Ru", 8.817, 4.399, 3.431], ["Ru", 6.167, 4.761, 3.487], ["Ru", 5.037, 2.394, 3.754], ["Ru", 2.431, 2.69, 3.759], ["Ru", 8.384, 0.764, 3.883], ["Ru", 1.285, 0.297, 4.101], ["Ru", 11.52, 8.776, 4.256], ["Ru", 8.834, 8.964, 4.258], ["Ru", 7.606, 6.617, 4.527], ["Ru", 4.996, 7.064, 4.664], ["Ru", 11.006, 4.884, 4.764], ["Ru", 3.936, 4.635, 4.793], ["Ru", 9.938, 2.544, 4.994], ["Ru", 7.268, 2.905, 5.056], ["Ru", 3.619, 0.828, 5.397], ["Ru", 6.217, 0.545, 5.54], ["Ru", 12.197, 6.798, 5.96], ["Ru", 8.759, 4.7, 5.977], ["Ru", 7.029, 8.691, 6.085], ["Ru", 8.935, 0.313, 6.242], ["Ru", 6.164, 5.305, 6.297], ["Ru", 5.02, 2.886, 6.312], ["Ru", 9.266, 7.186, 6.321], ["S", 10.925, 8.581, 6.382], ["Ru", 2.376, 2.979, 6.503], ["Ru", 4.526, 8.462, 6.694], ["Ru", 1.606, 0.428, 6.8], ["Ru", 3.633, 5.082, 7.245], ["Ru", 9.543, 2.536, 7.45], ["Ru", 10.753, 4.998, 7.527], ["Ru", 6.992, 2.082, 7.696], ["Ru", 11.376, 9.926, 8.01], ["Ru", 7.574, 7.022, 8.092], ["Ru", 8.786, 9.381, 8.252], ["Ru", 7.992, 4.475, 8.253], ["Ru", 4.186, 1.662, 8.271], ["Ru", 5.057, 6.688, 8.599], ["Ru", 5.47, 3.999, 8.654], ["Ru", 6.1, 9.088, 8.729], ["Ru", 1.618, 1.46, 8.985], ["Ru", 12.123, 6.369, 9.146], ["Ru", 2.758, 3.731, 9.181], ["Ru", 3.522, 8.725, 9.377], ["Ru", 8.833, 1.048, 9.441], ["Ru", 9.505, 6.041, 9.652], ["Ru", 9.921, 3.427, 9.793], ["Ru", 6.083, 0.639, 9.939], ["Ru", 10.623, 8.397, 9.97], ["Ru", 6.85, 5.633, 10.242], ["Ru", 7.275, 2.99, 10.287], ["Ru", 3.512, 0.248, 10.446], ["Ru", 8.0, 8.014, 10.452], ["Ru", 4.262, 5.287, 10.713], ["Ru", 4.627, 2.626, 10.778], ["Ru", 5.011, 10.239, 10.968], ["Ru", 5.39, 7.655, 11.039], ["Ru", 11.413, 4.919, 11.289], ["Ru", 2.044, 2.277, 11.4], ["Ru", 12.124, 9.884, 11.536], ["Ru", 12.514, 7.294, 11.572], ["Ru", 8.768, 4.543, 11.818], ["Ru", 9.148, 1.905, 11.873], ["Ru", 9.498, 9.522, 12.069], ["Ru", 9.879, 6.907, 12.117], ["Ru", 6.139, 4.145, 12.36], ["Ru", 6.519, 1.526, 12.392], ["Ru", 6.89, 9.139, 12.6], ["Ru", 7.264, 6.547, 12.663], ["Ru", 3.533, 3.802, 12.893], ["Ru", 3.905, 1.167, 12.923], ["Ru", 4.263, 8.786, 13.15], ["Ru", 4.643, 6.174, 13.18], ["Ru", 10.632, 3.43, 13.429], ["Ru", 1.277, 0.805, 13.468], ["Ru", 11.382, 8.415, 13.677], ["Ru", 11.76, 5.804, 13.731], ["Ru", 8.016, 3.064, 13.962], ["Ru", 8.397, 0.437, 14.001], ["Ru", 8.76, 8.045, 14.224], ["Ru", 9.136, 5.443, 14.266], ["Ru", 5.396, 2.691, 14.494], ["Ru", 5.773, 0.066, 14.535], ["Ru", 6.139, 7.678, 14.753], ["Ru", 6.513, 5.068, 14.802], ["Ru", 2.777, 2.322, 15.026], ["Ru", 7.258, 10.048, 15.071], ["Ru", 3.521, 7.31, 15.293], ["Ru", 3.896, 4.697, 15.339], ["Ru", 9.89, 1.953, 15.567], ["Ru", 4.639, 9.682, 15.611], ["Ru", 10.632, 6.945, 15.828], ["Ru", 11.011, 4.33, 15.875], ["Ru", 7.269, 1.585, 16.098], ["Ru", 11.755, 9.31, 16.142]], "upper_crystal": {"fills_the_heights_above_A": 16.254, "vectors_A": [[-9.7382, 0.0, 0.0], [-4.1066, -10.3436, 0.0], [0.7426, 4.988, 0.2679]], "atoms_A": [["Ru", 8.012, 6.574, 16.366], ["Ru", 8.39, 3.958, 16.41]]}}, "run_times": ["relaxations of the guest in the boundary's holes, on the learned potential PET-MAD (238 atoms): 1,394 s on 32 vCPUs (Intel Xeon).", "r²SCAN relaxation of the boundary with its guest, in our DFT code (238 atoms): 920 s on 32 vCPUs (Intel Xeon).", "r²SCAN single points of the grains' perfect crystals, in our DFT code, 2 runs (2 atoms): 10 to 12 s each on one H200.", "r²SCAN relaxation of the clean boundary, in our DFT code (236 atoms): 16 s on one H200.", "relaxations of the guest in the perfect crystal's holes, on the learned potential PET-MAD (145 atoms): 123 s on 32 vCPUs (AMD EPYC).", "r²SCAN relaxation of the guest in the perfect crystal, in our DFT code, 3 runs (144 to 145 atoms): 16 to 24 s each on one H200.", "r²SCAN single point of the perfect supercell, in our DFT code (144 atoms): 56 s on 16 vCPUs (AMD EPYC).", "r²SCAN single point of the guest in the perfect crystal, in our DFT code (144 atoms): 105 s on one H200.", "r²SCAN single point of the perfect supercell, in our DFT code (144 atoms): 72 s on one H200.", "PBEsol relaxation of the bulk, in our DFT code (2 atoms): 8 s on 16 vCPUs (AMD EPYC).", "PBEsol single point of the guest in the perfect crystal, in our DFT code (144 atoms): 54 s on one H200.", "PBEsol single point of the perfect supercell, in our DFT code (144 atoms): 40 s on one H200.", "RPBE relaxation of the bulk, in our DFT code (2 atoms): 9 s on 16 vCPUs (AMD EPYC).", "RPBE single point of the guest in the perfect crystal, in our DFT code (144 atoms): 59 s on one H200.", "RPBE single point of the perfect supercell, in our DFT code (144 atoms): 44 s on one H200.", "r²SCAN single point of the bicrystal with its guests, in our DFT code (238 atoms): 102 s on one H100.", "PBEsol single point of the bicrystal with its guests, in our DFT code (238 atoms): 57 s on one H100.", "PBEsol single points of the grains' perfect crystals, in our DFT code (2 atoms): 13 s on one H200.", "RPBE single point of the bicrystal with its guests, in our DFT code (238 atoms): 52 s on one H100.", "RPBE single points of the grains' perfect crystals, in our DFT code (2 atoms): 9 s on one H200.", "r²SCAN single point of the bicrystal, in our DFT code (236 atoms): 90 s on one H200.", "PBEsol single point of the bicrystal, in our DFT code (236 atoms): 50 s on one H200.", "RPBE single point of the bicrystal, in our DFT code (236 atoms): 46 s on one H200.", "r²SCAN transmission in our DFT code (344 atoms): 337 s on one H100.", "PBEsol transmission in our DFT code (344 atoms): 321 s on one H100.", "LAK transmission in our DFT code (344 atoms): 372 s on one H100.", "r²SCAN transmission in our DFT code (343 atoms): 297 s on one H200.", "PBEsol transmission in our DFT code (343 atoms): 279 s on one H200.", "LAK transmission in our DFT code (343 atoms): 324 s on one H200.", "r²SCAN relaxation of the boundary with its guests taken out again, in our DFT code (236 atoms): 797 s on 32 vCPUs (AMD EPYC)."]}